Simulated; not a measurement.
{"series": "Reduction of Ce(IV) with only water's ligands, at a net charge of q, to Ce(III), with a proton for each electron", "what_changes": "the net charge q, by protons", "about": "These values are gathered from the members' own records, and the series may have further members that aren't given here. A pair of members is compared in the methods that have both. The methods disagree on it if two put it in opposite orders, each by more than any stated margin, and it's otherwise too close to tell if one is within that margin. Signs are counted likewise. A percentage is null where the mean size is within the margin. Agreement between methods doesn't show that they're right.", "quantities": [{"quantity": "standard potential against the hydrogen electrode, in V, with 12 outer waters", "methods_and_checks": ["Single points in def2-TZVPD and SMD water, with any CCSD(T) in a local approximation (DLPNO) and near its basis limit, on B3LYP-D4's structures and vibrations of the lowest forms that a learned potential proposed, at 25 °C. Any CCSD(T) has ωB97M-V's outer waters. All methods share their arrangements, which scatter by about 6 kJ/mol a solute, so small differences between members may be chance. Against 76 potentials that were measured, or follow from measured constants, ωB97M-V's values with 12 outer waters were 0.20 V off on average (34% of their mean size), with a mean error of +0.12. The other methods' average misses were: PBE0-D3(BJ) 0.19, r²SCAN-D4 0.31, CCSD(T) 0.08 (on 12). Between like-charged cases that differ only in the ion or the ligand, the 104 changes were off by 35% of their measured mean size, and 96% of the 83 of 0.2 V or more had the right sign. Within one oxidation state, the 46 changes were off by 14% of their measured mean size, and 100% of the 35 of 0.2 V or more had the right sign. The check of ωB97M-V, whose marks were 0.3 V, 50% and 85%, was passed."], "members": [{"member": "q = +3", "note": "[Ce(OH)(H₂O)₇]³⁺ + H⁺ + e⁻ ⇌ [Ce(H₂O)₈]³⁺.", "ωB97M-V": 2.1, "PBE0-D3(BJ)": 2.11, "r²SCAN-D4": 1.09}, {"member": "q = +2", "note": "[CeO(H₂O)₆]²⁺ + 2 H₂O + H⁺ + e⁻ ⇌ [Ce(OH)(H₂O)₈]²⁺.", "ωB97M-V": 1.6, "PBE0-D3(BJ)": 1.47, "r²SCAN-D4": 0.83}, {"member": "q = +1", "note": "[Ce(OH)₃(H₂O)₄]⁺ + H⁺ + e⁻ ⇌ [Ce(OH)₂(H₂O)₅]⁺.", "ωB97M-V": 1.46, "PBE0-D3(BJ)": 1.49, "r²SCAN-D4": 0.54}, {"member": "q = 0", "note": "[Ce(OH)₄(H₂O)₃] + H⁺ + e⁻ ⇌ [Ce(OH)₃(H₂O)₃] + H₂O.", "ωB97M-V": 1.21, "PBE0-D3(BJ)": 1.38, "r²SCAN-D4": 0.33}], "agreement": {"margin": 0.05, "all methods": {"on_each_member's_sign": {"agree": 4, "disagree": 0}, "on_each_pair's_order": {"agree": 5, "disagree": 0, "too_close_to_tell": 1}}, "PBE0-D3(BJ) against ωB97M-V": {"on_each_member's_sign": {"agree": 4, "disagree": 0}, "on_each_pair's_order": {"agree": 5, "disagree": 0, "too_close_to_tell": 1}, "mean_difference": 0.02, "mean_absolute_difference_as_percent_of_the_mean_size": 5.3, "mean_absolute_difference_in_changes_between_members_as_percent_of_their_mean_size": 32.7}, "r²SCAN-D4 against ωB97M-V": {"on_each_member's_sign": {"agree": 4, "disagree": 0}, "on_each_pair's_order": {"agree": 6, "disagree": 0}, "mean_difference": -0.895, "mean_absolute_difference_as_percent_of_the_mean_size": 56.2, "mean_absolute_difference_in_changes_between_members_as_percent_of_their_mean_size": 27.0}}}, {"quantity": "standard potential against the hydrogen electrode, in V, with no outer waters", "methods_and_checks": ["Single points in def2-TZVPD and SMD water, with any CCSD(T) in a local approximation (DLPNO) and near its basis limit, on B3LYP-D4's structures and vibrations of the lowest forms that a learned potential proposed, at 25 °C. Each species' form was chosen by ωB97M-V, allowing for outer waters, and so needn't be its lowest without them, or in another method. Against 76 potentials that were measured, or follow from measured constants, ωB97M-V's values with no outer waters were 0.47 V off on average (83% of their mean size), with a mean error of +0.43. The other methods' average misses were: PBE0-D3(BJ) 0.36, r²SCAN-D4 0.27, LC-ωPBE-D3(BJ) 0.44, CCSD(T) 0.29 (on 12). Between like-charged cases that differ only in the ion or the ligand, the 104 changes were off by 29% of their measured mean size, and 99% of the 83 of 0.2 V or more had the right sign. Within one oxidation state, the 46 changes were off by 18% of their measured mean size, and 100% of the 35 of 0.2 V or more had the right sign. The check of ωB97M-V, whose marks were 0.3 V, 50% and 85%, was missed."], "members": [{"member": "q = +3", "note": "[Ce(OH)(H₂O)₇]³⁺ + H⁺ + e⁻ ⇌ [Ce(H₂O)₈]³⁺.", "ωB97M-V": 2.22, "PBE0-D3(BJ)": 2.22, "r²SCAN-D4": 1.23, "LC-ωPBE-D3(BJ)": 2.62}, {"member": "q = +2", "note": "[CeO(H₂O)₆]²⁺ + H₂O + H⁺ + e⁻ ⇌ [Ce(OH)(H₂O)₇]²⁺.", "ωB97M-V": 1.45, "PBE0-D3(BJ)": 1.4, "r²SCAN-D4": 0.7, "LC-ωPBE-D3(BJ)": 1.56}, {"member": "q = +1", "note": "[Ce(OH)₃(H₂O)₄]⁺ + H⁺ + e⁻ ⇌ [Ce(OH)₂(H₂O)₅]⁺.", "ωB97M-V": 1.26, "PBE0-D3(BJ)": 1.23, "r²SCAN-D4": 0.29, "LC-ωPBE-D3(BJ)": 1.61}, {"member": "q = 0", "note": "[Ce(OH)₄(H₂O)₃] + H⁺ + e⁻ ⇌ [Ce(OH)₃(H₂O)₃] + H₂O.", "ωB97M-V": 1.14, "PBE0-D3(BJ)": 1.13, "r²SCAN-D4": 0.12, "LC-ωPBE-D3(BJ)": 1.55}], "agreement": {"margin": 0.05, "all methods": {"on_each_member's_sign": {"agree": 4, "disagree": 0}, "on_each_pair's_order": {"agree": 4, "disagree": 0, "too_close_to_tell": 2}}, "PBE0-D3(BJ) against ωB97M-V": {"on_each_member's_sign": {"agree": 4, "disagree": 0}, "on_each_pair's_order": {"agree": 6, "disagree": 0}, "mean_difference": -0.0225, "mean_absolute_difference_as_percent_of_the_mean_size": 1.5, "mean_absolute_difference_in_changes_between_members_as_percent_of_their_mean_size": 5.0}, "r²SCAN-D4 against ωB97M-V": {"on_each_member's_sign": {"agree": 4, "disagree": 0}, "on_each_pair's_order": {"agree": 6, "disagree": 0}, "mean_difference": -0.933, "mean_absolute_difference_as_percent_of_the_mean_size": 61.4, "mean_absolute_difference_in_changes_between_members_as_percent_of_their_mean_size": 24.2}, "LC-ωPBE-D3(BJ) against ωB97M-V": {"on_each_member's_sign": {"agree": 4, "disagree": 0}, "on_each_pair's_order": {"agree": 4, "disagree": 0, "too_close_to_tell": 2}, "mean_difference": 0.318, "mean_absolute_difference_as_percent_of_the_mean_size": 20.9, "mean_absolute_difference_in_changes_between_members_as_percent_of_their_mean_size": 27.7}}}]}